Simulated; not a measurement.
{"material": "amorphous Y₀.₆Ga₀.₄O₁.₅ on Ge", "family": "amorphous insulators on silicon, germanium and other cubic channels", "design": {"channel": "Ge", "host": "Y", "guest": "Ga", "share": 0.4, "nitrogen": 0}, "what": "one cell of amorphous Y₀.₆Ga₀.₄O₁.₅", "formula": "Ga17Y25O63", "method": "Quenched from the melt with the learned potential PET-MAD, which also gave the vibrations, and relaxed with its cell in r²SCAN (our DFT code). The gap with vibrations is from one snapshot, so its difference from the gap at rest is noisy. A gap is at Γ. It passes over one filled level for every 20 anions, and up to as many empty ones that are spread over fewer than ten atoms. The optical permittivity is from r²SCAN in VASP.", "check_against_measurements": {"summary": "This method failed its check, against internal photoemission from one group on 12 channels and photoemission from seven groups on silicon. Between channels, a change in the insulator's conduction edge over the channel's valence edge was 0.68 eV off (root mean square), where 0.5 was allowed and predicting no change gives 0.70. A change of insulator was 0.69 eV off for electrons, against 0.64, and 0.87 for holes, against 0.92. Without silica, both were about twice as far off as predicting no change. Against internal photoemission, the conduction edges of insulators other than silica lay 0.5 eV too low on silicon, on average, and 0.5 eV too high on germanium. Barriers for holes were 0.7 eV too high on average, and Al₂O₃'s and HfO₂'s on silicon 0.9 to 2.3 eV too high. Nine of the alloy channels weren't compared, SiGe among them. The channel's gap, which the barrier for electrons subtracts, is unchecked, as are the density, the permittivity and the bonds.", "properties": {}}, "caveats": ["By our own rule, a cell is partly crystallised if its cations' strongest Bragg peak is over half a perfect crystal's. Glassy ones have 0.15 to 0.4 of it, and some lie between.", "The hybrid's gaps of these glasses can miss those of real films by about 2 eV either way. Silica's is 9.9 eV against a measured 8.9 (Afanas'ev and Stesmans, 2000)."], "quench_ps": 14.1, "partly_crystallised": false, "density_g_cm3": 5.043, "optical_permittivity_zz": 3.636, "gap_ev": {"r2scan": 3.699, "hse06": 4.769, "dielectric_dependent_pbe0": 5.744, "dielectric_dependent_pbe0_with_vibrations": 5.549}, "cations": {"Ga": {"anions_around": 4.176, "median_bond_angstrom": 1.86}, "Y": {"anions_around": 6.56, "median_bond_angstrom": 2.322}}, "largest_force_left_ev_angstrom": 0.058, "structure_from_learned_potential": {"lattice_angstrom": [[11.336, 0.0, 0.0], [0.0, 11.336, 0.0], [0.0, 0.0, 11.336]], "sites_fractional": [["O", 0.1251, 0.2119, 0.4745], ["Ga", 0.9351, 0.1105, 0.8429], ["Y", 0.9586, 0.5342, 0.1217], ["Y", 0.1103, 0.8049, 0.1553], ["Ga", 0.8325, 0.2597, 0.0245], ["O", 0.9102, 0.6711, 0.9544], ["O", 0.9769, 0.1879, 0.9902], ["Ga", 0.8172, 0.0496, 0.4879], ["O", 0.2125, 0.9615, 0.0939], ["O", 0.323, 0.6203, 0.9252], ["Y", 0.1294, 0.0282, 0.3607], ["O", 0.1832, 0.9772, 0.561], ["O", 0.7732, 0.8187, 0.5442], ["Ga", 0.8655, 0.7124, 0.6263], ["O", 0.8168, 0.1898, 0.1692], ["O", 0.4489, 0.3565, 0.9211], ["O", 0.5679, 0.2269, 0.3909], ["O", 0.2082, 0.2093, 0.9716], ["O", 0.028, 0.3576, 0.6877], ["Y", 0.4776, 0.6891, 0.8314], ["O", 0.684, 0.4121, 0.8037], ["O", 0.7519, 0.9767, 0.3509], ["Ga", 0.3488, 0.2686, 0.0235], ["O", 0.0866, 0.5361, 0.8325], ["O", 0.5795, 0.0459, 0.8076], ["O", 0.0817, 0.389, 0.14], ["O", 0.9264, 0.6533, 0.4804], ["Y", 0.8961, 0.4455, 0.814], ["O", 0.8537, 0.1953, 0.4318], ["O", 0.7502, 0.0685, 0.6329], ["O", 0.3605, 0.3556, 0.4411], ["Y", 0.5542, 0.0217, 0.3587], ["Y", 0.9628, 0.3271, 0.5128], ["Y", 0.6245, 0.4358, 0.9939], ["O", 0.3167, 0.7581, 0.1799], ["O", 0.9626, 0.9685, 0.4851], ["O", 0.4469, 0.5315, 0.7064], ["O", 0.748, 0.8191, 0.0907], ["Y", 0.1622, 0.0109, 0.9231], ["O", 0.8301, 0.5735, 0.694], ["Ga", 0.099, 0.2384, 0.0898], ["Y", 0.6583, 0.9009, 0.6902], ["O", 0.4596, 0.8608, 0.9687], ["O", 0.9792, 0.6763, 0.2554], ["O", 0.5438, 0.5368, 0.4464], ["O", 0.7821, 0.4317, 0.4819], ["Y", 0.4817, 0.4104, 0.2895], ["Ga", 0.0408, 0.942, 0.6254], ["O", 0.8342, 0.4206, 0.0028], ["Y", 0.3675, 0.9273, 0.5834], ["Y", 0.2088, 0.1697, 0.6446], ["Ga", 0.1519, 0.4614, 0.7046], ["O", 0.3464, 0.977, 0.339], ["O", 0.7277, 0.6855, 0.3339], ["Y", 0.8115, 0.9963, 0.1526], ["Y", 0.5897, 0.7389, 0.4674], ["O", 0.2733, 0.5402, 0.3245], ["Ga", 0.7584, 0.7323, 0.9521], ["O", 0.0372, 0.442, 0.3848], ["O", 0.8524, 0.2378, 0.8015], ["Y", 0.1881, 0.3407, 0.3184], ["Y", 0.7468, 0.2983, 0.3125], ["O", 0.3024, 0.032, 0.7934], ["O", 0.9888, 0.8049, 0.6947], ["O", 0.5298, 0.3108, 0.6518], ["Y", 0.1072, 0.6209, 0.408], ["Ga", 0.1641, 0.6517, 0.9141], ["O", 0.9408, 0.9699, 0.9288], ["O", 0.0537, 0.067, 0.7385], ["Ga", 0.444, 0.9739, 0.8513], ["O", 0.181, 0.561, 0.582], ["O", 0.4321, 0.1303, 0.0428], ["Y", 0.3639, 0.5459, 0.5205], ["Ga", 0.9543, 0.8142, 0.8615], ["Y", 0.6501, 0.5031, 0.6332], ["Ga", 0.4612, 0.2498, 0.5148], ["Ga", 0.8258, 0.5556, 0.3809], ["Ga", 0.5838, 0.1705, 0.0871], ["O", 0.3809, 0.1218, 0.5632], ["O", 0.6, 0.3171, 0.1631], ["O", 0.1302, 0.6265, 0.0737], ["Y", 0.6673, 0.2069, 0.7613], ["Ga", 0.3312, 0.8073, 0.3369], ["O", 0.7852, 0.8169, 0.8168], ["O", 0.3357, 0.3598, 0.1605], ["Y", 0.3102, 0.568, 0.1243], ["O", 0.6043, 0.0332, 0.1677], ["O", 0.6275, 0.6365, 0.9616], ["O", 0.1388, 0.1707, 0.2315], ["O", 0.9757, 0.935, 0.2329], ["Ga", 0.4215, 0.3828, 0.7632], ["O", 0.6816, 0.2193, 0.9656], ["O", 0.2721, 0.347, 0.7135], ["O", 0.1603, 0.8132, 0.3522], ["O", 0.1165, 0.8092, 0.9082], ["Y", 0.8818, 0.8167, 0.3662], ["O", 0.5176, 0.8259, 0.2872], ["O", 0.6074, 0.6911, 0.658], ["Y", 0.3994, 0.9425, 0.1285], ["Y", 0.613, 0.7082, 0.1736], ["O", 0.5523, 0.9255, 0.5212], ["O", 0.8108, 0.4712, 0.2431], ["O", 0.4554, 0.8523, 0.7349], ["O", 0.377, 0.7441, 0.4823], ["O", 0.5088, 0.546, 0.1517]]}, "structure_after_r2scan": {"lattice_angstrom": [[11.577, -0.086, 0.042], [-0.086, 11.222, -0.112], [0.042, -0.112, 11.194]], "sites_fractional": [["O", 0.1227, 0.2134, 0.4788], ["Ga", 0.9399, 0.104, 0.8491], ["Y", 0.9637, 0.5283, 0.1237], ["Y", 0.1131, 0.8041, 0.1569], ["Ga", 0.8325, 0.2576, 0.005], ["O", 0.9065, 0.6625, 0.941], ["O", 0.9847, 0.185, 0.9944], ["Ga", 0.8198, 0.0468, 0.4871], ["O", 0.2164, 0.961, 0.097], ["O", 0.3223, 0.622, 0.9252], ["Y", 0.1277, 0.0286, 0.3608], ["O", 0.184, 0.9766, 0.5611], ["O", 0.7709, 0.8244, 0.5407], ["Ga", 0.857, 0.7204, 0.6277], ["O", 0.8093, 0.189, 0.1528], ["O", 0.4475, 0.3593, 0.9216], ["O", 0.5668, 0.2252, 0.3926], ["O", 0.2137, 0.2093, 0.973], ["O", 0.018, 0.3623, 0.6896], ["Y", 0.4775, 0.6903, 0.8343], ["O", 0.6892, 0.4123, 0.8012], ["O", 0.7539, 0.9752, 0.3471], ["Ga", 0.3531, 0.2665, 0.0252], ["O", 0.0859, 0.539, 0.8343], ["O", 0.5762, 0.0482, 0.8071], ["O", 0.0938, 0.3939, 0.1424], ["O", 0.9207, 0.6554, 0.4789], ["Y", 0.8943, 0.4642, 0.8161], ["O", 0.8542, 0.1923, 0.4247], ["O", 0.7527, 0.0721, 0.6332], ["O", 0.361, 0.356, 0.4421], ["Y", 0.5607, 0.0191, 0.3573], ["Y", 0.9603, 0.3269, 0.5105], ["Y", 0.6248, 0.4326, 0.993], ["O", 0.3173, 0.7566, 0.1811], ["O", 0.9636, 0.9686, 0.4849], ["O", 0.4466, 0.5322, 0.7064], ["O", 0.7546, 0.8148, 0.0872], ["Y", 0.165, 0.0126, 0.927], ["O", 0.8229, 0.5782, 0.6902], ["Ga", 0.1034, 0.2407, 0.0911], ["Y", 0.6554, 0.9024, 0.69], ["O", 0.4646, 0.8603, 0.9712], ["O", 0.9822, 0.6775, 0.2538], ["O", 0.5403, 0.5376, 0.4468], ["O", 0.7764, 0.428, 0.4825], ["Y", 0.4836, 0.411, 0.2898], ["Ga", 0.0429, 0.9407, 0.6237], ["O", 0.8356, 0.4222, 0.0029], ["Y", 0.3676, 0.9304, 0.5857], ["Y", 0.2066, 0.1699, 0.6459], ["Ga", 0.1472, 0.4606, 0.7049], ["O", 0.3525, 0.9762, 0.3413], ["O", 0.7247, 0.681, 0.3291], ["Y", 0.8193, 0.9949, 0.1457], ["Y", 0.5873, 0.7388, 0.4638], ["O", 0.269, 0.5442, 0.3288], ["Ga", 0.7596, 0.729, 0.9434], ["O", 0.0404, 0.4419, 0.3882], ["O", 0.8485, 0.2288, 0.8249], ["Y", 0.1916, 0.3428, 0.324], ["Y", 0.7462, 0.2935, 0.3074], ["O", 0.3034, 0.0265, 0.7972], ["O", 0.9898, 0.8031, 0.6915], ["O", 0.5265, 0.3111, 0.6548], ["Y", 0.1034, 0.6242, 0.4132], ["Ga", 0.168, 0.6539, 0.9148], ["O", 0.938, 0.9634, 0.9349], ["O", 0.0556, 0.065, 0.7425], ["Ga", 0.4437, 0.9739, 0.8543], ["O", 0.1816, 0.5625, 0.5845], ["O", 0.4342, 0.1286, 0.0454], ["Y", 0.3613, 0.5485, 0.5214], ["Ga", 0.9568, 0.8099, 0.8603], ["Y", 0.6472, 0.503, 0.6323], ["Ga", 0.4591, 0.25, 0.5149], ["Ga", 0.8198, 0.554, 0.3835], ["Ga", 0.5864, 0.1679, 0.0859], ["O", 0.3745, 0.1258, 0.5675], ["O", 0.6002, 0.3177, 0.166], ["O", 0.1318, 0.6259, 0.0742], ["Y", 0.667, 0.2082, 0.7595], ["Ga", 0.3275, 0.8069, 0.3394], ["O", 0.7886, 0.8148, 0.8074], ["O", 0.3378, 0.3583, 0.1651], ["Y", 0.3079, 0.5639, 0.1254], ["O", 0.608, 0.031, 0.1643], ["O", 0.6283, 0.6359, 0.9574], ["O", 0.1401, 0.1724, 0.2334], ["O", 0.9783, 0.9355, 0.2318], ["Ga", 0.4159, 0.3838, 0.7633], ["O", 0.6711, 0.2286, 0.9619], ["O", 0.2671, 0.3496, 0.7156], ["O", 0.1614, 0.8153, 0.3544], ["O", 0.1147, 0.8097, 0.91], ["Y", 0.8784, 0.8144, 0.3601], ["O", 0.5213, 0.8259, 0.2858], ["O", 0.6074, 0.6941, 0.6557], ["Y", 0.3985, 0.9426, 0.1328], ["Y", 0.6117, 0.7107, 0.1666], ["O", 0.5514, 0.9286, 0.5237], ["O", 0.8202, 0.4641, 0.2457], ["O", 0.4543, 0.8506, 0.7348], ["O", 0.3769, 0.7456, 0.4827], ["O", 0.5064, 0.5471, 0.1495]]}, "run_times": ["r²SCAN and HSE06 on the channel's crystal in our DFT code (8 atoms): 44 s on 16 vCPUs (Intel Xeon).", "melt, quench and vibrations of the glass with PET-MAD, 6 runs (105 atoms): 2,072 to 2,583 s each on 4 vCPUs (AMD EPYC).", "r²SCAN relaxation of the glass in our DFT code, 6 runs (105 atoms): 153 to 570 s each on 16 vCPUs (AMD EPYC, Intel Xeon).", "levels of the glass in our DFT code, once with HSE06 and twice with dielectric-dependent PBE0, 6 runs (105 atoms): 259 to 563 s each on 16 vCPUs (AMD EPYC, Intel Xeon).", "melt and quench of the insulator on the channel with PET-MAD, 10 runs (234 atoms): 1,064 to 2,291 s each on 16 vCPUs (AMD EPYC).", "r²SCAN relaxation of the stack in our DFT code, 10 runs (234 atoms): 254 to 407 s each on 16 vCPUs (AMD EPYC, Intel Xeon)."]}